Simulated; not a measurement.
{"formula": "Sc13Zr3", "space_group": "Amm2", "property": "relaxed structure and formation energy", "method": {"name": "r²SCAN", "program": "dft", "known_error": "On alloys and other crystals with few anions or none in our tests, it missed measured formation enthalpies by 0.05 eV per atom and volumes by 1.5% on average. Its competing phases and elements may have used any of our builds. Put on one zero, their energies agreed within 0.13 meV per atom in nine of ten, but about one magnetic run in fifty ended in another state."}, "notes": ["A learned potential took the relaxation's first steps, and DFT finished it. No distortion of lower symmetry was looked for, except any that an order of spins or orbitals brings, so the crystal may be unstable against one.", "The hull is built from a list of measured and predicted phases of these elements, in the same method. Most of those were relaxed by a learned potential and then loosely by DFT, which in a few left the potential's cell as it was.", "In our tests the cohesive energies of 22 transition metals missed by 0.4 eV per atom on average, and a compound carries its elements' errors in proportion.", "The states at the Fermi level are averaged over about 0.1 eV.", "A label such as Sc1 counts that element's sites, in the structure's order.", "The formation energy is relative to hcp Sc (ferromagnetic in r²SCAN, unlike the real metal; the moments lower that metal by about 40 meV per Sc atom) and ω-Zr (lower in r²SCAN than its usual form).", "r²SCAN can give a metal moments that are too large, or that the real one lacks, and can choose the wrong order."], "caution": "Some of these results are doubtful; see the notes after them.", "values": {"formation_energy_eV_per_atom": 0.002, "energy_above_hull_meV_per_atom": 7, "cohesive_energy_eV_per_atom": 4.34, "band_gap_eV": 0.0, "states_at_fermi_level_per_eV_per_atom": 0.84, "unenhanced_sommerfeld_coefficient_mJ_per_K2_per_mol_of_atoms": 1.97, "density_g_per_cm3": 3.62, "volume_Å3_per_atom": 24.57, "magnetic_order": "ferromagnetic", "kind_of_order_is_decided_in_this_method": true, "net_moment_μB_per_formula_unit": 6.83, "dimensions_of_bonding": 3, "is_polar": true, "nearest_neighbours_Å": {"Sc–Zr": 3.17, "Sc–Sc": 3.19}, "neighbours": {"Sc1, Sc3, Sc5 and Sc7": "10 Sc at 3.19 to 3.33 Å and 2 Zr at 3.17 to 3.28 Å [anticuboctahedron]", "Sc2": "8 Sc (4 at 3.19, 2 at 3.30 and 2 at 3.32 Å) and 4 Zr (2 at 3.28 and 2 at 3.29 Å) [anticuboctahedron]", "Sc4": "11 Sc at 3.27 to 3.31 Å and 1 Zr at 3.28 Å [anticuboctahedron]", "Sc6": "9 Sc at 3.19 to 3.29 Å and 3 Zr (2 at 3.20 and 1 at 3.27 Å) [anticuboctahedron]", "Zr1": "10 Sc at 3.17 to 3.29 Å and 2 Zr at 3.28 Å [anticuboctahedron]", "Zr2": "9 Sc at 3.18 to 3.28 Å and 3 Zr (1 at 3.26, 1 at 3.28 and 1 at 3.32 Å) [anticuboctahedron]"}, "lowest_mixture_of_other_formulas": [{"formula": "Sc", "share_of_atoms": 0.789}, {"formula": "ScZr8", "space_group": "P6/mmm", "share_of_atoms": 0.211, "formation_energy_eV_per_atom": -0.02, "structure_is_by_analogy": true}], "energy_above_that_mixture_meV_per_atom": 7}, "structure": {"cell": {"a": 6.584, "b": 10.505, "c": 11.369}, "sites": [["Sc", "2a", 0, 0, -0.0004], ["Sc", "2a", 0, 0, 0.4973], ["Sc", "2b", 0.5, 0, 0], ["Sc", "4c", 0.2515, 0, 0.748], ["Sc", "4d", 0, 0.2433, 0.1672], ["Sc", "4e", 0.5, 0.2459, 0.1647], ["Sc", "8f", 0.2526, 0.2431, 0.415], ["Zr", "2b", 0.5, 0, 0.4984], ["Zr", "4c", 0.2522, 0, 0.248]], "relaxed_in": "r²SCAN", "before_relaxation": {"source": "a guess, made by putting other elements into another crystal's structure, and relaxing or resizing it with learned potentials", "space_group": "Amm2", "cell": {"a": 6.611, "b": 10.419, "c": 11.473}, "sites": [["Sc", "2a", 0, 0, 0], ["Sc", "2a", 0, 0, 0.4952], ["Sc", "2b", 0.5, 0, 0.0004], ["Sc", "4c", 0.2534, 0, 0.747], ["Sc", "4d", 0, 0.2433, 0.1649], ["Sc", "4e", 0.5, 0.2473, 0.1629], ["Sc", "8f", 0.2518, 0.2435, 0.4131], ["Zr", "2b", 0.5, 0, 0.4961], ["Zr", "4c", 0.2505, 0, 0.2466]]}}, "notes_on_the_results": {"notes": ["Learned potentials relaxed some other structures of this formula and put them higher, and DFT didn't calculate them, so one may still be lower.", "The relaxed crystal is itself among the listed phases, one built by analogy with a form of Sc₁₃Hf₃."]}, "run_times": {"relaxation_and_ground_state": ["The learned potential PET-MAD, first guess at the structure, which DFT may not use (16 atoms): 11 s on 4 vCPUs (AMD EPYC).", "r²SCAN single point, 2 runs (16 atoms): 29 s (90 k-points, light settings) and 38 s (24 k-points, spin-polarised) on 4 vCPUs (AMD EPYC).", "r²SCAN single point, 54 runs (spin-polarised): from 11 s (16 atoms, 96 k-points, light settings) to 96 s (32 atoms, 48 k-points, light settings) on 16 vCPUs (AMD EPYC), summing to 37 min.", "r²SCAN relaxation (16 atoms, 96 k-points, spin-polarised, 5 steps): 52 s on 16 vCPUs (AMD EPYC).", "r²SCAN single point (32 atoms, 48 k-points, spin-polarised, light settings): 2.7 min on 16 vCPUs (AMD EPYC).", "r²SCAN single point with band energies (16 atoms, 256 k-points, bands at 123 k-points, spin-polarised): 1.7 min on 16 vCPUs (AMD EPYC).", "Together these used 11 vCPU-hours."]}}